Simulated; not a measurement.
{"formula": "CuInZrSe3", "space_group": "Cmcm", "property": "point defect", "of": {"defect": "Nb on Zr's site"}, "method": {"name": "r²SCAN supercell at one k-point, searched from several starting structures in PBEsol, corrected for its size, and set against HSE06's band edges", "program": "VASP 6.6.1, with our DFT code for the band edges and the permittivity, our DFT code for the search for higher spins, and pydefect 0.10.1 for the correction"}, "notes": ["Where Nb has a partly filled d or f shell, its levels are less sure, since r²SCAN misplaces such a shell.", "The remaining notes are on the crystal's structure and ground state.", "r²SCAN puts Cu's and Ag's filled d levels too high, so such a compound's gap is typically 0.6 to 1.1 eV too narrow, and can close."], "caution": "Some of these results are doubtful; see the notes after them.", "values": {"host_band_gap_eV": 0.79, "stable_charges": [1, 0, -1], "transition_levels": [{"charges": "+1/0", "above_valence_band_eV": 0.24, "below_conduction_band_eV": 0.54}, {"charges": "0/-1", "above_valence_band_eV": 0.57, "below_conduction_band_eV": 0.22}], "formation_energy_with_fermi_level_at_valence_band_top_eV": {"+1": 0.45, "0": 0.7, "-1": 1.26}, "formation_energy_with_fermi_level_in_mid_gap_eV": 0.7, "growth_for_these_energies": {"favours_the_defect": "most", "chemical_potentials_from_elements_at_0_K_eV": {"Nb": -1.28, "Zr": -2.94}, "in_equilibrium_with": ["the phases into which the crystal would decompose, in its place", "elemental Cu", "solid ZrSe₂ from the Materials Project", "solid Cu₃NbSe₄ from the Materials Project", "solid ZrNb₄Se₈ (structure by analogy)"]}, "unpaired_electrons": {"+1": 0, "0": 1, "-1": null}, "capture_of_a_carrier": {"charge_before": 1, "captures": "electron", "zero_phonon_line_eV": 0.54, "relaxation_energy_eV": null, "mean_phonon_energy_meV": null, "huang_rhys_factor": null, "classical_barrier_to_nonradiative_capture_eV": null, "emission_peak_if_radiative_eV": null, "emission_width_at_300_K_eV": null}}, "structure": {"cell": {"a": 3.845, "b": 14.425, "c": 10.137}, "sites": [["Cu", "4c", 0, 0.4647, 0.25], ["In", "4c", 0, 0.749, 0.25], ["Zr", "4a", 0, 0, 0], ["Se", "4c", 0, 0.0691, 0.25], ["Se", "8f", 0, 0.3716, 0.0532]], "relaxed_in": "r²SCAN", "starting_structure": "a calculated one from the Alexandria database"}, "ground_state": {"method": "r²SCAN", "program": "our DFT code", "energy_above_hull_meV_per_atom": 51, "magnetic_order": "none"}, "notes_on_the_results": {"notes": ["Charges from +1 to −1 were calculated, in a supercell of 60 atoms whose images lie 10.1 Å apart. There, at one mean-value k-point, away from Γ, VASP relaxed eleven defect structures with PBEsol, and then, with r²SCAN, the best at each charge that the defect held. A relaxation stops, often at its first step in the second functional, once it is predicted to gain under 4 meV more in the first or 8 meV in the second, and that gain is counted. One that runs out of steps may have up to 50 meV left. The size correction (after Kumagai and Oba) uses a static permittivity of 40 to 75 by axis, from our DFT code's perturbation theory with r²SCAN. That functional gives this crystal a direct gap of only 0.44 eV, so the permittivity is a rough one, from a coarse k-mesh that avoids the points of high symmetry.", "Aligned by the mean electrostatic potential, HSE06's valence-band top lies 0.23 eV below r²SCAN's, and its conduction-band bottom 0.11 eV above r²SCAN's, whose gap is 0.44 eV with the supercell's settings. Unless it is said below, a deep level stays put while those edges move, so its depth changes by that edge's shift.", "At a charge of +1, it has 6 Se at 2.47 to 2.93 Å and 2 Cu at 2.96 Å, where Zr had 6 Se at 2.72 Å and 4 Cu at 3.22 Å (of which 2 Cu are now 3.46 Å away), and lies 0.3 Å off the site. At a charge of 0, with one unpaired electron and 74% of the atoms' spin on one Nb, it has 6 Se at 2.52 to 2.88 Å and 4 Cu at 3.01 to 3.38 Å, where Zr had 6 Se at 2.72 Å and 4 Cu at 3.22 Å. At a charge of −1, with two unpaired electrons and 80% of the atoms' spin on one Nb, it has 6 Se at 2.67 to 2.74 Å and 4 Cu at 3.13 to 3.28 Å, where Zr had 6 Se at 2.72 Å and 4 Cu at 3.22 Å.", "These energies put the crystal 51 meV per atom above its competing phases of other formulas, so it is taken as level with them, which narrows the chemical potentials' range or fixes them.", "Where a closed shell's last filled and first empty orbitals lay close in energy and were at least partly localised, our DFT code relaxed it in r²SCAN both without spin and as a triplet. For the charge of −1, where they lay 0.41 eV apart, the triplet was then relaxed in VASP too, and there it lies 0.12 eV lower than the closed shell, and so takes its place. So the spin at −1 is unsure in r²SCAN. No state with opposed spins and no net moment was sought.", "At a charge of +1 the defect can capture an electron from the conduction-band bottom, which frees 0.54 eV. The energy that the atoms then give to phonons is uncertain, since before they move the captured carrier may lie partly in a band, so it isn't given, and nor is what follows from it. Any error in HSE06's gap passes into these energies. Transitions within Nb's own d or f shells weren't calculated.", "No growth is in equilibrium with so unstable a crystal. Its own atoms' chemical potentials are on average 0.05 eV higher than those that are used, and one element's may be many times that, which would shift the formation energies, but not the levels.", "Each charge's spin was chosen at a k-point that splits degenerate levels, and in PBEsol unless another came close there or a triplet was run as above, so a higher one may be the true one. Only the nearest neighbours are listed, so longer bonds may be left out."], "on_the_method": {"known_error": "Twenty donors' levels were 0.15 eV from measured ones on average, but the seven deeper than 0.1 eV were 0.4 off and the worst 1.4; formation energies were 0.5 eV off for Schottky and Frenkel pairs, nearly all in halides, and a like calculation of neutral oxygen vacancies was 0.8 eV off."}}, "run_times": {"this_property": ["Our DFT code, r²SCAN single point, 2 runs (12 atoms): 12 s (48 k-points) and 21 s (144 k-points) on 4 vCPUs (AMD EPYC).", "Our DFT code, HSE06 single point with band energies (12 atoms, 81 k-points, bands at 4 k-points): 4.2 min on 16 vCPUs (AMD EPYC).", "Our DFT code, HSE06 single point (12 atoms, 81 k-points): 1.8 min on 16 vCPUs (AMD EPYC).", "Our DFT code, r²SCAN single point with band energies (12 atoms, 80 k-points, bands at 4 k-points): 17 s on 4 vCPUs (AMD EPYC).", "Our DFT code, r²SCAN DFPT permittivity and Born charges with their ground state (12 atoms, 48 k-points): 4.4 min on 16 vCPUs (AMD EPYC).", "Our DFT code, r²SCAN DFPT Γ-point phonons with their ground state (12 atoms, 48 k-points): 22 min on 16 vCPUs (AMD EPYC).", "pydefect, finite-size charge corrections, 13 runs: 2 to 3 s each on 4 vCPUs, summing to 31 s.", "Our DFT code, r²SCAN relaxation of a supercell's atoms, to compare its spins, 2 runs (60 atoms, 1 k-point): 66 s (2 steps) and 3.3 min (spin-polarised, 4 steps) on 4 vCPUs (Intel Xeon).", "Its runs, timed or not, include those on the perfect crystal, and any on an element, but not those behind its hull of competing phases."]}}